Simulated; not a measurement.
{"formula": "RbFeCl3", "space_group": "C2/c", "property": "altermagnetism and spin splitting", "method": {"name": "r²SCAN+U (U = 2.5 eV on Fe)", "program": "dft", "known_error": "Its classing of a given order agreed with a second analysis for all 137 antiferromagnets in our tests, so it is as sure as the calculated order and structure."}, "notes": ["In the calculated order, spins are opposed in half of the Fe–Fe pairs at 3.02 Å. The real crystal's pattern can be another.", "The remaining notes are on the crystal's structure and ground state.", "In our tests on five chlorides and bromides, the gap in r²SCAN with a U was up to 1.5 eV too narrow.", "r²SCAN+U can choose the wrong magnetic order, or give one to a crystal that really has none.", "With a U, an order of the d orbitals can distort a crystal far more than it really does."], "values": {"is_altermagnet": false, "largest_spin_moment_within_a_sphere_μB": 3.6, "best_other_order_less_best_altermagnet_meV_per_magnetic_atom": -1.0}, "measured": ["Measured on RbFeCl3 (P63/mmc): ordered moment 2 μB (for Fe, 1.6 K, neutron powder diffraction)."], "structure": {"cell": {"a": 7.06, "b": 12.34, "c": 6.044, "beta": 92.22}, "sites": [["Rb", "4e", 0, 0.3307, 0.25], ["Fe", "4a", 0, 0, 0], ["Cl", "4e", 0, 0.838, 0.25], ["Cl", "8f", 0.2425, 0.0796, 0.2731]], "relaxed_in": "r²SCAN+U (U = 2.5 eV on Fe)", "starting_structure": "a calculated one from the Materials Cloud three-dimensional crystals database, as copied in the data set Massive Atomic Diversity"}, "ground_state": {"method": "r²SCAN+U", "program": "dft", "energy_above_hull_meV_per_atom": 0, "magnetic_order": "antiferromagnetic"}, "notes_on_the_results": {"notes": ["It isn't an altermagnet, since a translation takes one spin's atoms to the other's, which makes the two spins' bands the same at every k-point. Of the orders that were searched, the best altermagnet lies 1 meV per Fe higher. That compares the best order of each sort on the structure and k-points of the search's rougher runs, and so leaves out what each gains by relaxing.", "The remaining notes are on the crystal's structure and ground state.", "The crystal's relaxation began in space group P6_3/mmc with 10 atoms in the primitive cell, and didn't keep that symmetry."]}}